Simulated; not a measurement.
{"formula": "Y3Ga2", "space_group": "I4/mcm", "property": "magnetic moments under pressure", "method": {"name": "r²SCAN, from cells of slightly less and more volume with the shape and atoms relaxed, at 0 K", "program": "dft", "known_error": "In our tests of r²SCAN on three strongly magnetic metals, the net moment's fall with pressure was within 12% of the measured one in two of them, but three times too small in YFe₂, and in 29 crystals whose d ln m/d ln V was 1 or more, another meta-GGA found no magnetic order in half, and typically differed by a factor of two in the rest."}, "notes": ["The remaining notes are on the crystal's structure and ground state.", "r²SCAN can give a metal moments that are too large, or that the real one lacks, and can choose the wrong order."], "caution": "The crystal's structure or ground state is in some doubt; see the notes after the results.", "values": {"log_moment_slope_with_log_volume": 0.71, "hydrostatic_bulk_modulus_GPa": 64.0}, "structure": {"cell": {"a": 11.67, "c": 14.821}, "sites": [["Y", "8g", 0, 0.5, 0.1465], ["Y", "8h", 0.1681, 0.6681, 0], ["Y", "32m", 0.068, 0.2023, 0.136], ["Ga", "4a", 0, 0, 0.25], ["Ga", "4c", 0, 0, 0], ["Ga", "8h", 0.3823, 0.8823, 0], ["Ga", "16l", 0.1783, 0.6783, 0.2006]], "relaxed_in": "r²SCAN", "starting_structure": "a calculated one from the Materials Project"}, "ground_state": {"method": "r²SCAN", "program": "dft", "energy_above_hull_meV_per_atom": 0, "magnetic_order": "ferromagnetic", "kind_of_order_is_decided_in_this_method": false}, "notes_on_the_results": {"notes": ["With 2% less and more volume (steps of 0.02 in ln V), and the shape and atoms relaxed, in the same magnetic order, the pressure changes by +1.33 and −1.23 GPa, which is a bulk modulus of 64.0 GPa. Each 1% of volume changes a by 0.36% and c by 0.29%.", "The integral of the spin density's size, which is 0.08 μB per atom, changes by −1.44% when squeezed and by +1.41% when stretched, so d ln m/d ln V is 0.71. The net moment changes by −0.001 and +0.002 μB per formula unit.", "The remaining notes are on the crystal's structure and ground state.", "Learned potentials relaxed some other structures of this formula and put them higher, and DFT didn't calculate them, so one may still be lower.", "The magnetic order is undecided, since a rougher run with opposed spins, which are slight within the atomic spheres, ended near or below parallel spins and wasn't followed up."]}, "run_times": {"this_property": ["r²SCAN relaxation in a fixed cell, 5 runs (40 atoms, 5×5×5 k-mesh, spin-polarised): from 2.0 min (3 steps) to 4.9 min (5 steps) on 16 vCPUs, summing to 15 min."]}}